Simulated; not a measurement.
{"material": "Zr₃Ga₂ on Cd₂SeTe(001)", "family": "metallic compounds on III–V and II–VI semiconductors", "design": {"semiconductor": "Cd2SeTe", "face": "(001)", "contact": "Zr3Ga2"}, "name": "Zr₃Ga₂ on Cd₂SeTe(001)", "semiconductor": "Cd2SeTe", "semiconductor_face": "(001)", "contact": "Zr3Ga2", "contact_structure": "relaxed from COD 1522710", "contact_space_group": "P4/mbm", "spin": "none, so any magnetic order is left out", "terminating_element": null, "segregated_element": null, "method": "Periodic cells of alternating semiconductor and contact, each with two interfaces and its own orientation of the contact, which takes the strain. The learned potential PET-MAD chose each cell's endings and arrangement. Our DFT code then relaxed all but the semiconductor's middle in r²SCAN (PAW, 480 eV). A barrier joins r²SCAN's Fermi level to the bulk's HSE06 band edges through the electrostatic potential in that middle, with spin–orbit coupling in the valence edge. It and the interface energy are means of the cell's two interfaces. The interface energy is against the bulk semiconductor and the strained contact, whose strain energy is the learned potential's, at the chemical potentials given, which are in the middle of any range that is left free, and against the pure element for any added atoms. That with no reservoir has each cell at the potentials that favour it least, of those that the two crystals allow with the difference between the two mixed elements held as given. A relaxation has settled once its forces are under 0.12 eV/Å and the next step promises under 0.03 eV, or once they are under 0.35 eV/Å and two steps have gained under 0.03 eV.", "check_against_measurements": {"summary": "This method failed its comparison with measurements on such contacts. Against 47 published barriers of cleanly laid contacts on III–V crystals, nearly all pure metals and two on an antimony-covered face, it was 0.30 eV off (root mean square), and 0.19 eV too low on average. The difference between two contacts on one crystal was 0.22 eV off, which is worse than the 0.17 eV of predicting none, though the difference between two semiconductors under one metal did beat that. These compounds, the ordered alloys and interface energies are unchecked. So these values are this method's, and aren't known to be a real contact's.", "properties": {}}, "notes": ["every interface is clean and at 0 K; the search lets the outer 3 to 4 Å of each crystal mix, which for a reactive metal can take up most or all of the contact, as that may be only 11 Å thick", "the search is short and can miss the lowest arrangement, and the barriers have no image lowering or band bending", "the k-mesh is shifted to leave out the zone's centre, so states at a band's very edge aren't sampled; a negative barrier means that the Fermi level lies in the band, and its size is rough", "VASP supplied the band edges' small steps from the k-mesh to the true extrema, and the spin–orbit shift", "the two mixed elements' chemical potentials differ as the energies of formation of CdSe and CdTe do, or as nearly as the contact allows", "Cd₂SeTe is an ordered crystal, which stands for the alloy with equal parts", "a parent compound's calculated gap is 0.2 to 0.4 eV too narrow, so this crystal's is probably narrower than the real alloy's", "the comparison with measurements above has no II–VI crystal; in a separate one, electron barriers on ZnS, ZnTe and CdTe were nearly 0.4 eV too low"], "caution": "Some of these results are doubtful; see the notes after them.", "electron_barrier_eV": -0.12, "hole_barrier_eV": 1.22, "hse06_band_gap_eV": 1.1, "interface_energy_J_per_m2": -0.38, "interface_energy_with_no_reservoir_J_per_m2": 0.25, "values_are": "means over the cells", "cells_without_a_result": 0, "barrier_standard_error_eV": 0.34, "barrier_standard_error_is": "from the difference between a cell's two interfaces", "chemical_potentials_against_the_elements_eV": {"Cd": -0.55, "Se": -0.95, "Te": -0.55, "Zr": -0.52, "Ga": -0.78}, "cells": [{"contact_face": "(001)", "contact_strains_percent": [-2.9, -2.9], "area_angstrom2": 101.3, "formula": "Cd39Ga24Se27Te20Zr44", "electron_barrier_eV": -0.03, "hole_barrier_eV": 1.13, "interface_energy_J_per_m2": -0.5, "rough_electron_barriers_at_the_semiconductors_upper_and_lower_faces_from_the_field_in_its_middle_eV": [-0.52, 0.46], "k_mesh": [4, 4, 1], "largest_force_eV_per_angstrom": 0.089, "relaxation_settled": true, "thickest_mixed_layer_angstrom": 0.0, "contact_atoms": 68, "contact_atoms_over_3.6_angstrom_from_the_semiconductors": 47, "structure_from_the_learned_potential": {"lattice_angstrom": [[-9.0, 4.501, 0.0], [-4.5, -9.002, 0.0], [-1.848, 1.932, 40.113]], "species": ["Zr", "Zr", "Zr", "Zr", "Ga", "Ga", "Ga", "Ga", "Ga", "Ga", "Ga", "Ga", "Zr", "Zr", "Zr", "Zr", "Zr", "Zr", "Zr", "Zr", "Se", "Se", "Se", "Se", "Se", "Se", "Cd", "Cd", "Cd", "Cd", "Te", "Te", "Te", "Te", "Te", "Cd", "Cd", "Cd", "Cd", "Cd", "Se", "Se", "Se", "Se", "Se", "Cd", "Cd", "Cd", "Cd", "Cd", "Te", "Te", "Te", "Te", "Te", "Cd", "Cd", "Cd", "Cd", "Cd", "Se", "Se", "Se", "Se", "Se", "Cd", "Cd", "Cd", "Cd", "Cd", "Te", "Te", "Te", "Te", "Te", "Cd", "Cd", "Cd", "Cd", "Cd", "Se", "Se", "Se", "Se", "Se", "Cd", "Cd", "Cd", "Cd", "Cd", "Te", "Te", "Te", "Te", "Te", "Cd", "Cd", "Cd", "Cd", "Cd", "Se", "Se", "Se", "Se", "Se", "Se", "Zr", "Zr", "Zr", "Zr", "Zr", "Zr", "Zr", "Zr", "Ga", "Ga", "Ga", "Ga", "Ga", "Ga", "Ga", "Ga", "Zr", "Zr", "Zr", "Zr", "Zr", "Zr", "Zr", "Zr", "Zr", "Zr", "Zr", "Zr", "Ga", "Ga", "Ga", "Ga", "Ga", "Ga", "Ga", "Ga", "Zr", "Zr", "Zr", "Zr", "Zr", "Zr", "Zr", "Zr", "Zr", "Zr", "Zr", "Zr"], "cartesian_positions_angstrom": [[-2.491, -4.264, -17.513], [-4.743, -8.771, -17.504], [-9.238, -6.517, -17.473], [-6.983, -2.026, -17.264], [-6.982, 0.774, -17.36], [-3.069, 0.247, -17.355], [-7.002, -4.817, -17.326], [-10.901, -4.267, -17.332], [-9.22, 1.901, -17.336], [-9.776, -2.021, -17.309], [-4.763, -5.953, -17.318], [-4.187, -1.988, -17.26], [-11.928, -2.34, -15.526], [-1.994, -1.642, -15.491], [-5.053, -3.866, -15.46], [-7.326, 2.894, -15.462], [-8.904, -0.196, -15.44], [-8.756, -3.913, -15.39], [-6.685, -7.026, -15.387], [-5.231, -0.028, -15.364], [-9.288, -6.418, -14.712], [-4.618, -8.757, -14.676], [-2.479, -4.236, -14.594], [-7.319, 0.795, -13.633], [-6.62, -4.876, -13.615], [-3.189, -0.128, -13.587], [-6.878, -2.007, -13.392], [-10.564, -2.922, -12.954], [-6.756, -6.913, -11.696], [-2.358, -2.042, -11.67], [-4.104, -6.848, -11.029], [-8.79, 2.359, -10.964], [-8.716, -2.219, -11.01], [-4.942, -2.294, -10.987], [-4.83, 2.271, -10.907], [-4.485, -4.585, -9.346], [-9.035, 0.087, -9.335], [-8.922, -4.508, -9.28], [-4.608, 0.006, -9.266], [-13.462, -4.493, -9.173], [-11.186, -4.483, -7.765], [-11.258, 0.008, -7.835], [-6.694, -4.521, -7.795], [-6.828, -0.007, -7.766], [-2.297, 0.001, -7.829], [-6.75, 2.25, -6.324], [-11.251, -2.25, -6.324], [-6.75, -6.751, -6.324], [-6.75, -2.25, -6.324], [-2.25, -2.25, -6.324], [-4.5, 2.25, -4.631], [-9.0, -2.25, -4.631], [-4.5, -6.751, -4.631], [-4.5, -2.25, -4.631], [-9.0, 2.25, -4.631], [-9.0, -4.501, -2.94], [-9.0, 0.0, -2.94], [-4.5, -4.501, -2.94], [-4.5, 0.0, -2.94], [0.0, 0.0, -2.94], [-11.251, -4.501, -1.47], [-11.251, 0.0, -1.47], [-6.75, -4.501, -1.47], [-6.75, 0.0, -1.47], [-2.25, 0.0, -1.47], [-6.75, 2.25, 0.0], [-11.251, -2.25, 0.0], [-6.75, -6.751, 0.0], [-6.75, -2.25, 0.0], [-2.25, -2.25, 0.0], [-4.5, 2.25, 1.693], [-9.0, -2.25, 1.693], [-4.5, -6.751, 1.693], [-4.5, -2.25, 1.693], [-9.0, 2.25, 1.693], [-9.0, -4.501, 3.384], [-9.0, 0.0, 3.384], [-4.5, -4.501, 3.384], [-4.5, 0.0, 3.384], [0.0, 0.0, 3.384], [-11.251, -4.501, 4.854], [-11.251, 0.0, 4.854], [-6.75, -4.501, 4.854], [-6.75, 0.0, 4.854], [-2.25, 0.0, 4.854], [-6.75, 2.25, 6.324], [-11.251, -2.25, 6.324], [-6.75, -6.751, 6.324], [-6.75, -2.25, 6.324], [-2.25, -2.25, 6.324], [-4.458, 2.365, 7.937], [-9.058, -2.342, 8.178], [-4.528, -6.911, 8.051], [-4.515, -2.218, 8.046], [-8.99, 2.323, 8.149], [-4.754, -4.58, 9.48], [-9.549, 0.014, 9.583], [0.211, 0.038, 10.061], [-4.094, 0.075, 9.538], [-9.045, -4.615, 9.951], [-2.787, -4.736, 11.308], [-6.671, -3.934, 11.338], [-2.16, -0.773, 11.375], [-5.074, 1.734, 11.433], [-11.125, -4.416, 12.357], [-8.615, -0.077, 12.305], [-8.528, -5.091, 13.129], [-1.751, -2.819, 13.152], [-4.809, -4.871, 13.197], [-10.591, -1.914, 13.21], [-7.039, 1.937, 13.244], [-4.753, -8.721, 13.153], [-6.894, -1.976, 13.254], [-3.833, 0.249, 13.272], [-3.801, -6.832, 14.975], [-8.822, -2.915, 15.047], [-6.014, -0.086, 15.039], [-8.863, 2.731, 15.07], [-6.592, -4.061, 15.081], [-2.658, -4.571, 15.07], [-4.882, 2.185, 15.108], [-2.091, -0.668, 15.116], [-4.349, -2.361, 15.108], [-6.592, -6.856, 15.1], [-11.089, -4.57, 15.18], [-8.838, -0.087, 15.189], [-4.781, -4.944, 16.994], [-7.018, 1.824, 16.964], [-1.757, -2.777, 17.002], [-8.487, -5.022, 17.013], [-3.904, 0.248, 17.004], [-10.665, -2.004, 16.946], [-6.91, -1.903, 16.974], [-4.672, -8.632, 16.978], [-6.024, -0.08, 18.921], [-3.763, -6.826, 18.924], [-2.076, -0.657, 18.936], [-8.829, -2.892, 18.905], [-2.66, -4.605, 18.921], [-4.913, 2.153, 18.93], [-6.592, -4.009, 18.941], [-8.841, 2.732, 18.903], [-8.844, -0.089, 18.854], [-6.592, -6.839, 18.972], [-4.341, -2.34, 18.993], [-11.088, -4.585, 18.938], [-4.767, -4.944, 20.884], [-7.05, 1.785, 20.851], [-1.702, -2.818, 20.855], [-8.5, -5.006, 20.847], [-3.914, 0.267, 20.877], [-10.619, -1.965, 20.861], [-6.97, -1.856, 20.884], [-4.667, -8.657, 20.856]]}, "structure_relaxed_in_r2scan": {"lattice_angstrom": [[-9.0, 4.501, 0.0], [-4.5, -9.002, 0.0], [-1.844, 1.926, 40.082]], "species": ["Zr", "Zr", "Zr", "Zr", "Ga", "Ga", "Ga", "Ga", "Ga", "Ga", "Ga", "Ga", "Zr", "Zr", "Zr", "Zr", "Zr", "Zr", "Zr", "Zr", "Se", "Se", "Se", "Se", "Se", "Se", "Cd", "Cd", "Cd", "Cd", "Te", "Te", "Te", "Te", "Te", "Cd", "Cd", "Cd", "Cd", "Cd", "Se", "Se", "Se", "Se", "Se", "Cd", "Cd", "Cd", "Cd", "Cd", "Te", "Te", "Te", "Te", "Te", "Cd", "Cd", "Cd", "Cd", "Cd", "Se", "Se", "Se", "Se", "Se", "Cd", "Cd", "Cd", "Cd", "Cd", "Te", "Te", "Te", "Te", "Te", "Cd", "Cd", "Cd", "Cd", "Cd", "Se", "Se", "Se", "Se", "Se", "Cd", "Cd", "Cd", "Cd", "Cd", "Te", "Te", "Te", "Te", "Te", "Cd", "Cd", "Cd", "Cd", "Cd", "Se", "Se", "Se", "Se", "Se", "Se", "Zr", "Zr", "Zr", "Zr", "Zr", "Zr", "Zr", "Zr", "Ga", "Ga", "Ga", "Ga", "Ga", "Ga", "Ga", "Ga", "Zr", "Zr", "Zr", "Zr", "Zr", "Zr", "Zr", "Zr", "Zr", "Zr", "Zr", "Zr", "Ga", "Ga", "Ga", "Ga", "Ga", "Ga", "Ga", "Ga", "Zr", "Zr", "Zr", "Zr", "Zr", "Zr", "Zr", "Zr", "Zr", "Zr", "Zr", "Zr"], "cartesian_positions_angstrom": [[-2.496, -4.27, -17.502], [-4.759, -8.771, -17.511], [-9.234, -6.532, -17.464], [-6.982, -2.018, -17.315], [-6.997, 0.791, -17.38], [-3.07, 0.241, -17.378], [-6.997, -4.835, -17.345], [-10.911, -4.263, -17.326], [-9.221, 1.919, -17.345], [-9.78, -2.025, -17.326], [-4.783, -5.974, -17.322], [-4.186, -1.985, -17.275], [-11.924, -2.329, -15.517], [-2.01, -1.656, -15.496], [-5.066, -3.881, -15.489], [-7.338, 2.905, -15.477], [-8.932, -0.166, -15.475], [-8.766, -3.936, -15.438], [-6.681, -7.042, -15.405], [-5.226, -0.041, -15.412], [-9.288, -6.429, -14.698], [-4.619, -8.753, -14.688], [-2.503, -4.224, -14.605], [-7.327, 0.805, -13.666], [-6.63, -4.88, -13.626], [-3.187, -0.144, -13.594], [-6.902, -2.009, -13.406], [-10.516, -2.822, -12.951], [-6.76, -6.945, -11.755], [-2.335, -2.031, -11.672], [-4.109, -6.847, -11.024], [-8.775, 2.353, -10.917], [-8.699, -2.23, -10.945], [-4.921, -2.292, -10.963], [-4.826, 2.263, -10.886], [-4.491, -4.594, -9.336], [-9.036, 0.083, -9.305], [-8.917, -4.531, -9.254], [-4.61, 0.012, -9.252], [-13.466, -4.483, -9.158], [-11.183, -4.482, -7.742], [-11.267, 0.006, -7.809], [-6.687, -4.522, -7.767], [-6.823, -0.007, -7.736], [-2.295, 0.003, -7.804], [-6.75, 2.25, -6.324], [-11.251, -2.25, -6.324], [-6.75, -6.751, -6.324], [-6.75, -2.25, -6.324], [-2.25, -2.25, -6.324], [-4.5, 2.25, -4.631], [-9.0, -2.25, -4.631], [-4.5, -6.751, -4.631], [-4.5, -2.25, -4.631], [-9.0, 2.25, -4.631], [-9.0, -4.501, -2.94], [-9.0, 0.0, -2.94], [-4.5, -4.501, -2.94], [-4.5, 0.0, -2.94], [0.0, 0.0, -2.94], [-11.251, -4.501, -1.47], [-11.251, 0.0, -1.47], [-6.75, -4.501, -1.47], [-6.75, 0.0, -1.47], [-2.25, 0.0, -1.47], [-6.75, 2.25, 0.0], [-11.251, -2.25, 0.0], [-6.75, -6.751, 0.0], [-6.75, -2.25, 0.0], [-2.25, -2.25, 0.0], [-4.5, 2.25, 1.693], [-9.0, -2.25, 1.693], [-4.5, -6.751, 1.693], [-4.5, -2.25, 1.693], [-9.0, 2.25, 1.693], [-9.0, -4.501, 3.384], [-9.0, 0.0, 3.384], [-4.5, -4.501, 3.384], [-4.5, 0.0, 3.384], [0.0, 0.0, 3.384], [-11.251, -4.501, 4.854], [-11.251, 0.0, 4.854], [-6.75, -4.501, 4.854], [-6.75, 0.0, 4.854], [-2.25, 0.0, 4.854], [-6.75, 2.25, 6.324], [-11.251, -2.25, 6.324], [-6.75, -6.751, 6.324], [-6.75, -2.25, 6.324], [-2.25, -2.25, 6.324], [-4.462, 2.352, 7.931], [-9.047, -2.342, 8.162], [-4.531, -6.873, 8.013], [-4.516, -2.203, 8.04], [-9.0, 2.346, 8.123], [-4.76, -4.564, 9.505], [-9.55, 0.03, 9.581], [0.217, 0.097, 10.094], [-4.05, 0.081, 9.561], [-9.019, -4.625, 9.983], [-2.772, -4.747, 11.308], [-6.65, -3.912, 11.373], [-2.172, -0.791, 11.399], [-5.042, 1.744, 11.445], [-11.101, -4.47, 12.409], [-8.624, -0.077, 12.29], [-8.467, -5.096, 13.159], [-1.779, -2.812, 13.182], [-4.795, -4.886, 13.217], [-10.586, -1.94, 13.196], [-7.008, 1.911, 13.237], [-4.761, -8.685, 13.134], [-6.884, -1.954, 13.273], [-3.834, 0.245, 13.291], [-3.773, -6.836, 14.991], [-8.816, -2.924, 15.055], [-6.017, -0.063, 15.07], [-8.861, 2.73, 15.059], [-6.599, -4.057, 15.109], [-2.659, -4.591, 15.097], [-4.875, 2.164, 15.134], [-2.071, -0.686, 15.128], [-4.343, -2.35, 15.164], [-6.584, -6.854, 15.134], [-11.085, -4.587, 15.203], [-8.846, -0.089, 15.163], [-4.797, -4.954, 16.994], [-7.05, 1.835, 17.008], [-1.734, -2.826, 17.02], [-8.507, -5.052, 17.034], [-3.87, 0.242, 17.009], [-10.622, -1.999, 16.98], [-6.923, -1.869, 16.987], [-4.664, -8.61, 17.001], [-6.016, -0.08, 18.908], [-3.76, -6.824, 18.911], [-2.068, -0.664, 18.9], [-8.823, -2.895, 18.911], [-2.654, -4.61, 18.917], [-4.906, 2.142, 18.911], [-6.592, -4.013, 18.898], [-8.842, 2.735, 18.919], [-8.828, -0.087, 18.903], [-6.578, -6.848, 18.96], [-4.34, -2.338, 18.94], [-11.087, -4.586, 18.914], [-4.792, -4.908, 20.836], [-7.048, 1.806, 20.814], [-1.742, -2.819, 20.817], [-8.515, -5.03, 20.8], [-3.878, 0.235, 20.837], [-10.622, -2.007, 20.826], [-6.94, -1.859, 20.85], [-4.652, -8.624, 20.818]]}}, {"contact_face": "(100)", "contact_strains_percent": [-2.9, -4.0], "area_angstrom2": 101.3, "formula": "Cd40Ga26Se27Te21Zr45", "electron_barrier_eV": -0.21, "hole_barrier_eV": 1.3, "interface_energy_J_per_m2": -0.26, "rough_electron_barriers_at_the_semiconductors_upper_and_lower_faces_from_the_field_in_its_middle_eV": [-0.67, 0.26], "depth_of_the_deepest_atom_whose_bonding_differs_from_the_bulks_angstrom": 4.5, "k_mesh": [4, 4, 1], "largest_force_eV_per_angstrom": 0.05, "relaxation_settled": true, "thickest_mixed_layer_angstrom": 1.8, "contact_atoms": 71, "contact_atoms_over_3.6_angstrom_from_the_semiconductors": 38, "structure_from_the_learned_potential": {"lattice_angstrom": [[-9.0, 4.501, 0.0], [-4.5, -9.002, 0.0], [-2.167, 4.813, 40.413]], "species": ["Zr", "Zr", "Zr", "Zr", "Ga", "Ga", "Ga", "Ga", "Zr", "Zr", "Zr", "Zr", "Zr", "Zr", "Zr", "Zr", "Se", "Se", "Se", "Se", "Se", "Se", "Te", "Cd", "Cd", "Cd", "Cd", "Cd", "Te", "Te", "Te", "Te", "Te", "Cd", "Cd", "Cd", "Cd", "Cd", "Se", "Se", "Se", "Se", "Se", "Cd", "Cd", "Cd", "Cd", "Cd", "Te", "Te", "Te", "Te", "Te", "Cd", "Cd", "Cd", "Cd", "Cd", "Se", "Se", "Se", "Se", "Se", "Cd", "Cd", "Cd", "Cd", "Cd", "Te", "Te", "Te", "Te", "Te", "Cd", "Cd", "Cd", "Cd", "Cd", "Se", "Se", "Se", "Se", "Se", "Cd", "Cd", "Cd", "Cd", "Cd", "Te", "Te", "Te", "Te", "Te", "Cd", "Cd", "Cd", "Cd", "Cd", "Zr", "Se", "Se", "Se", "Se", "Ga", "Ga", "Se", "Se", "Zr", "Zr", "Zr", "Zr", "Zr", "Zr", "Zr", "Zr", "Ga", "Ga", "Ga", "Ga", "Zr", "Zr", "Zr", "Zr", "Ga", "Ga", "Ga", "Ga", "Zr", "Zr", "Zr", "Zr", "Zr", "Zr", "Zr", "Zr", "Ga", "Ga", "Ga", "Ga", "Zr", "Zr", "Zr", "Zr", "Ga", "Ga", "Ga", "Ga", "Zr", "Zr", "Zr", "Zr", "Zr", "Zr", "Zr", "Zr", "Ga", "Ga", "Ga", "Ga"], "cartesian_positions_angstrom": [[-8.738, -1.153, -17.944], [-7.608, -4.546, -17.918], [-6.53, -7.919, -17.903], [-9.891, 2.294, -17.896], [-10.095, -5.304, -17.26], [-11.211, -1.967, -17.236], [-3.345, -3.082, -17.16], [-4.6, 0.216, -16.993], [-6.038, -2.177, -16.513], [-7.168, 1.337, -16.509], [-4.843, -5.479, -16.43], [-12.715, -4.34, -16.378], [-10.485, 0.131, -15.611], [-8.302, -6.622, -15.618], [-9.39, -3.235, -15.598], [-2.621, -0.904, -15.496], [-8.037, -0.907, -15.164], [-5.835, -7.607, -15.122], [-7.026, -4.336, -15.096], [-9.244, 2.443, -15.081], [-11.745, -2.161, -14.719], [-10.655, -5.591, -14.685], [-3.958, -3.266, -14.368], [-4.94, 0.033, -13.779], [-2.41, -1.501, -12.33], [-6.752, -7.674, -12.242], [-6.73, 1.578, -12.259], [-6.745, -1.372, -12.012], [-9.255, -2.205, -11.258], [-4.306, -6.851, -11.211], [-9.06, 2.23, -10.932], [-8.926, -6.64, -10.813], [-4.5, -2.297, -10.604], [-4.389, -8.914, -9.312], [-9.134, -0.134, -9.331], [-4.577, -4.828, -9.298], [-8.944, -4.204, -9.319], [-4.497, 0.091, -9.086], [-11.184, -4.485, -7.806], [-11.322, -0.033, -7.798], [-6.767, -4.502, -7.79], [-6.854, 0.003, -7.812], [-2.158, 0.012, -7.792], [-6.75, 2.25, -6.324], [-11.251, -2.25, -6.324], [-6.75, -6.751, -6.324], [-6.75, -2.25, -6.324], [-2.25, -2.25, -6.324], [-4.5, 2.25, -4.631], [-9.0, -2.25, -4.631], [-4.5, -6.751, -4.631], [-4.5, -2.25, -4.631], [-9.0, 2.25, -4.631], [-9.0, -4.501, -2.94], [-9.0, 0.0, -2.94], [-4.5, -4.501, -2.94], [-4.5, 0.0, -2.94], [0.0, 0.0, -2.94], [-11.251, -4.501, -1.47], [-11.251, 0.0, -1.47], [-6.75, -4.501, -1.47], [-6.75, 0.0, -1.47], [-2.25, 0.0, -1.47], [-6.75, 2.25, 0.0], [-11.251, -2.25, 0.0], [-6.75, -6.751, 0.0], [-6.75, -2.25, 0.0], [-2.25, -2.25, 0.0], [-4.5, 2.25, 1.693], [-9.0, -2.25, 1.693], [-4.5, -6.751, 1.693], [-4.5, -2.25, 1.693], [-9.0, 2.25, 1.693], [-9.0, -4.501, 3.384], [-9.0, 0.0, 3.384], [-4.5, -4.501, 3.384], [-4.5, 0.0, 3.384], [0.0, 0.0, 3.384], [-11.251, -4.501, 4.854], [-11.251, 0.0, 4.854], [-6.75, -4.501, 4.854], [-6.75, 0.0, 4.854], [-2.25, 0.0, 4.854], [-6.75, 2.25, 6.324], [-11.251, -2.25, 6.324], [-6.75, -6.751, 6.324], [-6.75, -2.25, 6.324], [-2.25, -2.25, 6.324], [-4.471, 2.145, 8.073], [-9.11, -2.259, 8.178], [-4.38, -6.898, 8.218], [-4.51, -2.141, 8.043], [-9.013, 2.306, 7.996], [-5.423, -4.432, 9.329], [-8.118, -4.652, 9.607], [-1.025, -0.238, 9.726], [-9.098, 0.188, 9.757], [-3.99, 0.016, 9.96], [-11.176, -2.099, 10.419], [-6.785, 1.024, 11.188], [-12.224, -4.28, 11.57], [-4.274, -5.421, 11.742], [-5.59, -2.098, 11.79], [-2.462, -1.304, 12.064], [-10.542, 0.257, 12.06], [-9.283, -3.278, 12.116], [-8.238, -6.633, 12.215], [-8.836, 2.431, 12.544], [-6.789, -4.407, 12.539], [-5.776, -7.807, 12.506], [-8.054, -0.94, 12.548], [-4.727, 0.081, 13.264], [-11.439, -2.125, 13.534], [-10.328, -5.475, 13.616], [-3.72, -3.308, 13.594], [-7.275, 1.098, 14.254], [-6.308, -2.251, 14.282], [-13.021, -4.476, 14.324], [-5.141, -5.753, 14.328], [-1.99, -0.865, 14.869], [-9.866, 0.362, 14.876], [-8.736, -3.122, 14.961], [-7.601, -6.51, 14.976], [-11.218, -3.901, 15.867], [-5.549, 1.631, 15.862], [-3.324, -5.083, 15.839], [-4.492, -1.591, 15.803], [-7.18, -0.685, 16.341], [-5.96, -4.052, 16.31], [-8.181, 2.69, 16.316], [-4.87, -7.46, 16.411], [-10.431, -1.782, 17.408], [-9.351, -5.198, 17.388], [-2.638, -2.926, 17.374], [-3.664, 0.449, 17.458], [-7.87, -2.844, 17.834], [-6.758, -6.154, 17.856], [-9.026, 0.613, 17.846], [-1.099, -0.63, 17.848], [-12.072, -4.213, 18.759], [-6.435, 1.385, 18.76], [-4.184, -5.362, 18.748], [-5.341, -1.91, 18.734], [-9.523, -3.387, 19.635], [-8.404, -6.695, 19.657], [-10.653, 0.008, 19.64], [-2.754, -1.131, 19.636], [-8.062, -1.006, 20.048], [-6.909, -4.35, 20.06], [-9.157, 2.363, 20.107], [-5.805, -7.754, 20.067], [-11.388, -2.162, 21.203], [-10.308, -5.475, 21.204], [-3.553, -3.243, 21.113], [-4.63, 0.155, 21.152], [-6.201, -2.236, 21.661], [-5.062, -5.62, 21.638], [-7.276, 1.099, 21.651], [-12.92, -4.491, 21.652]]}, "structure_relaxed_in_r2scan": {"lattice_angstrom": [[-9.0, 4.501, 0.0], [-4.5, -9.002, 0.0], [-2.173, 4.766, 40.37]], "species": ["Zr", "Zr", "Zr", "Zr", "Ga", "Ga", "Ga", "Ga", "Zr", "Zr", "Zr", "Zr", "Zr", "Zr", "Zr", "Zr", "Se", "Se", "Se", "Se", "Se", "Se", "Te", "Cd", "Cd", "Cd", "Cd", "Cd", "Te", "Te", "Te", "Te", "Te", "Cd", "Cd", "Cd", "Cd", "Cd", "Se", "Se", "Se", "Se", "Se", "Cd", "Cd", "Cd", "Cd", "Cd", "Te", "Te", "Te", "Te", "Te", "Cd", "Cd", "Cd", "Cd", "Cd", "Se", "Se", "Se", "Se", "Se", "Cd", "Cd", "Cd", "Cd", "Cd", "Te", "Te", "Te", "Te", "Te", "Cd", "Cd", "Cd", "Cd", "Cd", "Se", "Se", "Se", "Se", "Se", "Cd", "Cd", "Cd", "Cd", "Cd", "Te", "Te", "Te", "Te", "Te", "Cd", "Cd", "Cd", "Cd", "Cd", "Zr", "Se", "Se", "Se", "Se", "Ga", "Ga", "Se", "Se", "Zr", "Zr", "Zr", "Zr", "Zr", "Zr", "Zr", "Zr", "Ga", "Ga", "Ga", "Ga", "Zr", "Zr", "Zr", "Zr", "Ga", "Ga", "Ga", "Ga", "Zr", "Zr", "Zr", "Zr", "Zr", "Zr", "Zr", "Zr", "Ga", "Ga", "Ga", "Ga", "Zr", "Zr", "Zr", "Zr", "Ga", "Ga", "Ga", "Ga", "Zr", "Zr", "Zr", "Zr", "Zr", "Zr", "Zr", "Zr", "Ga", "Ga", "Ga", "Ga"], "cartesian_positions_angstrom": [[-8.752, -1.13, -17.955], [-7.634, -4.506, -17.925], [-6.54, -7.885, -17.913], [-9.895, 2.311, -17.89], [-10.104, -5.304, -17.263], [-11.209, -1.929, -17.245], [-3.355, -3.025, -17.168], [-4.592, 0.265, -17.062], [-6.042, -2.125, -16.58], [-7.176, 1.342, -16.585], [-4.846, -5.45, -16.464], [-12.717, -4.304, -16.434], [-10.486, 0.169, -15.631], [-8.283, -6.604, -15.643], [-9.402, -3.214, -15.62], [-2.645, -0.863, -15.496], [-8.031, -0.882, -15.177], [-5.841, -7.577, -15.115], [-7.033, -4.311, -15.117], [-9.249, 2.483, -15.088], [-11.762, -2.134, -14.759], [-10.661, -5.621, -14.724], [-4.018, -3.226, -14.432], [-4.948, 0.11, -13.812], [-2.378, -1.508, -12.354], [-6.697, -7.742, -12.246], [-6.744, 1.595, -12.205], [-6.76, -1.279, -11.96], [-9.251, -2.207, -11.202], [-4.276, -6.837, -11.182], [-9.07, 2.217, -10.849], [-8.886, -6.635, -10.821], [-4.507, -2.326, -10.633], [-4.388, -8.896, -9.29], [-9.128, -0.148, -9.273], [-4.587, -4.821, -9.28], [-8.933, -4.221, -9.292], [-4.48, 0.071, -9.118], [-11.178, -4.49, -7.784], [-11.328, -0.03, -7.771], [-6.764, -4.503, -7.759], [-6.825, -0.0, -7.79], [-2.161, 0.012, -7.769], [-6.75, 2.25, -6.324], [-11.251, -2.25, -6.324], [-6.75, -6.751, -6.324], [-6.75, -2.25, -6.324], [-2.25, -2.25, -6.324], [-4.5, 2.25, -4.631], [-9.0, -2.25, -4.631], [-4.5, -6.751, -4.631], [-4.5, -2.25, -4.631], [-9.0, 2.25, -4.631], [-9.0, -4.501, -2.94], [-9.0, 0.0, -2.94], [-4.5, -4.501, -2.94], [-4.5, 0.0, -2.94], [0.0, 0.0, -2.94], [-11.251, -4.501, -1.47], [-11.251, 0.0, -1.47], [-6.75, -4.501, -1.47], [-6.75, 0.0, -1.47], [-2.25, 0.0, -1.47], [-6.75, 2.25, 0.0], [-11.251, -2.25, 0.0], [-6.75, -6.751, 0.0], [-6.75, -2.25, 0.0], [-2.25, -2.25, 0.0], [-4.5, 2.25, 1.693], [-9.0, -2.25, 1.693], [-4.5, -6.751, 1.693], [-4.5, -2.25, 1.693], [-9.0, 2.25, 1.693], [-9.0, -4.501, 3.384], [-9.0, 0.0, 3.384], [-4.5, -4.501, 3.384], [-4.5, 0.0, 3.384], [0.0, 0.0, 3.384], [-11.251, -4.501, 4.854], [-11.251, 0.0, 4.854], [-6.75, -4.501, 4.854], [-6.75, 0.0, 4.854], [-2.25, 0.0, 4.854], [-6.75, 2.25, 6.324], [-11.251, -2.25, 6.324], [-6.75, -6.751, 6.324], [-6.75, -2.25, 6.324], [-2.25, -2.25, 6.324], [-4.474, 2.145, 8.055], [-9.118, -2.252, 8.157], [-4.389, -6.828, 8.203], [-4.51, -2.099, 8.031], [-9.018, 2.374, 7.984], [-5.423, -4.365, 9.375], [-8.128, -4.649, 9.597], [-1.025, -0.157, 9.777], [-9.124, 0.216, 9.731], [-3.998, 0.053, 10.04], [-11.155, -2.099, 10.419], [-6.824, 0.989, 11.047], [-12.152, -4.302, 11.69], [-4.346, -5.538, 11.747], [-5.514, -2.099, 11.793], [-2.45, -1.295, 12.061], [-10.513, 0.177, 12.039], [-9.242, -3.23, 12.071], [-8.257, -6.636, 12.215], [-8.872, 2.378, 12.529], [-6.798, -4.391, 12.488], [-5.798, -7.801, 12.567], [-7.956, -0.95, 12.528], [-4.716, 0.101, 13.323], [-11.425, -2.143, 13.509], [-10.277, -5.478, 13.661], [-3.658, -3.325, 13.566], [-7.246, 1.116, 14.213], [-6.248, -2.282, 14.259], [-12.986, -4.511, 14.27], [-5.1, -5.688, 14.286], [-1.957, -0.858, 14.871], [-9.793, 0.303, 14.865], [-8.712, -3.101, 14.921], [-7.553, -6.485, 14.951], [-11.212, -3.914, 15.847], [-5.532, 1.626, 15.832], [-3.29, -5.077, 15.813], [-4.463, -1.61, 15.778], [-7.125, -0.694, 16.306], [-5.924, -4.048, 16.31], [-8.166, 2.672, 16.292], [-4.854, -7.448, 16.337], [-10.419, -1.804, 17.371], [-9.336, -5.209, 17.331], [-2.599, -2.919, 17.327], [-3.66, 0.456, 17.413], [-7.858, -2.847, 17.808], [-6.733, -6.165, 17.834], [-8.996, 0.579, 17.81], [-1.078, -0.609, 17.812], [-12.057, -4.223, 18.701], [-6.428, 1.374, 18.725], [-4.182, -5.349, 18.694], [-5.322, -1.946, 18.689], [-9.515, -3.397, 19.584], [-8.399, -6.71, 19.612], [-10.649, -0.003, 19.585], [-2.753, -1.136, 19.588], [-8.044, -1.017, 20.028], [-6.9, -4.351, 20.042], [-9.145, 2.347, 20.055], [-5.802, -7.753, 20.037], [-11.41, -2.169, 21.106], [-10.317, -5.488, 21.135], [-3.557, -3.256, 21.088], [-4.64, 0.14, 21.121], [-6.198, -2.251, 21.623], [-5.061, -5.633, 21.579], [-7.282, 1.086, 21.602], [-12.922, -4.505, 21.562]]}}], "notes_on_the_results": {"notes": ["in cells 1 and 2 the two interfaces together are rich in the semiconductor's anions, as the search could choose among a face's endings and add atoms; a real contact with fewer to draw on could have another barrier", "at electron barriers under 0.14 eV the Fermi level is inside r²SCAN's own conduction band, whose electrons may hold the barrier up", "in 1 of its 2 cells the two crystals have mixed, so the interface isn't abrupt: the barrier there is that of the mixed layer found, and not of the contact's own crystal and face, and the interface energy includes the heat of that reaction, as far as this thin cell and short search let it go", "the search could add or remove atoms at the chemical potentials given, as if from a reservoir, and the interface energy includes what that gained; had the two crystals been their only source, with pure elements left over or the alloy's proportions shifted, the same cells would give 0.25 J/m², or less if those elements reacted in turn", "along (001) this ordered alloy is a stack of pure planes, and the search tried only three of each face's four endings, so which parent compound's layer meets the contact, and a surplus of up to a plane, may come from that limit or from only a slight preference"]}, "run_times": ["structure search with the learned potential PET-MAD, 2 runs (154 to 159 atoms): 811 to 1,420 s each on 16 vCPUs (AMD EPYC).", "r²SCAN relaxation in our DFT code (154 atoms): 321 s on 16 vCPUs (AMD EPYC).", "r²SCAN single point in our DFT code (154 atoms): 649 s on 60 vCPUs (AMD EPYC).", "r²SCAN relaxation in our DFT code (159 atoms): 422 s on 60 vCPUs (AMD EPYC).", "r²SCAN single point in our DFT code (159 atoms): 342 s on 60 vCPUs (AMD EPYC)."]}